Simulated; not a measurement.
{"formula": "SrSnS3", "space_group": "Pnma", "property": "electric field gradients and quadrupole couplings", "method": {"name": "r²SCAN", "program": "dft", "known_error": "In our tests on 74 crystals, 83 quadrupole couplings of various elements lay typically 10% from the measured ones, and within 25% four times in five, though small ones can be far off."}, "notes": ["The gradients are for atoms at rest. Vzz is the tensor's principal value of largest size. A coupling is the size of eQVzz/h, for the isotope's tabulated quadrupole moment Q (Stone, IAEA, INDC(NDS)-0833, 2021). A site's number counts its element's sites in the structure's order.", "Spin–orbit coupling is left out, which can move the gradients at and beside Sn. In our tests it moved some heavy elements' by next to nothing, and Bi's in Bi₂Se₃ by over half.", "The remaining notes are on the crystal's structure and ground state.", "The gap in r²SCAN is typically 20 to 30% too narrow, by our tests."], "values": {"sites": {"Sr": {"Vzz_1e21_V_per_m2": -3.0, "asymmetry": 0.45, "isotope": "87Sr", "quadrupole_coupling_size_MHz": 22.1, "highest_NQR_line_MHz": 3.63}, "Sn": {"Vzz_1e21_V_per_m2": -6.99, "asymmetry": 0.6}, "S1": {"Vzz_1e21_V_per_m2": 12.1, "asymmetry": 0.4, "Vzz_axis": "towards a neighbouring Sn", "isotope": "33S", "quadrupole_coupling_size_MHz": 20.3, "highest_NQR_line_MHz": 10.4}, "S2": {"Vzz_1e21_V_per_m2": -10.2, "asymmetry": 0.79, "Vzz_axis": "at 88° to its shortest bond (to Sn)", "isotope": "33S", "quadrupole_coupling_size_MHz": 17.2, "highest_NQR_line_MHz": 9.43}, "S3": {"Vzz_1e21_V_per_m2": -5.09, "asymmetry": 0.51, "Vzz_axis": "at 69° to its shortest bond (to Sn)", "isotope": "33S", "quadrupole_coupling_size_MHz": 8.55, "highest_NQR_line_MHz": 4.45}}}, "structure": {"cell": {"a": 8.33, "b": 3.889, "c": 14.182}, "sites": [["Sr", "4c", 0.0766, 0.25, 0.177], ["Sn", "4c", 0.3275, 0.25, 0.9423], ["S", "4c", 0.203, 0.25, 0.7852], ["S", "4c", 0.3473, 0.25, 0.505], ["S", "4c", 0.4739, 0.25, 0.1043]], "relaxed_in": "r²SCAN", "starting_structure": "a calculated one from the Materials Project"}, "ground_state": {"method": "r²SCAN", "program": "dft", "energy_above_hull_meV_per_atom": 4, "magnetic_order": "none"}, "notes_on_the_results": {"notes": ["By Löwdin's projections, S1's p orbital along the axis of Vzz holds 1.37 electrons, and the two across it 1.69 each on average; S2's p orbital along the axis of Vzz holds 1.74 electrons, and the two across it 1.47 each on average; S3's p orbital along the axis of Vzz holds 1.63 electrons, and the two across it 1.49 each on average. These counts move charge from anions to cations, so they compare only between sites with like neighbours, and to about 0.03 electron. They can explain a change of tens of percent in a gradient, but no smaller one."]}, "run_times": {"this_property": ["r²SCAN single point with electric field gradients (20 atoms, 84 k-points): 20 s on 4 vCPUs (Intel Xeon).", "r²SCAN single point (20 atoms, 84 k-points): 37 s on 4 vCPUs (Intel Xeon).", "Together these used 3.8 vCPU-minutes."]}}